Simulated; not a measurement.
{"title": "Ge₂H₆(g) → GeH₃* + GeH₃*, at the two atoms of one dimer (bare Si and bare Si) on otherwise H-covered Si(001)-2×1, with one Sb atom just under the site", "sort": "dissociative adsorption", "process": "epitaxy on Si from the vapour, or its doping, pretreatment or contamination", "equation": "Ge₂H₆(g) → GeH₃* + GeH₃*", "surface": "H-covered Si(001)-2×1, with one Sb atom just under the site: rows of dimers, eight to a cell. Each dangling bond bears H, except at the reacting site. The site is the two atoms of one dimer (Si and Si), which are bare. What it costs to uncover a site isn't counted. In the equation, * marks a group on the surface.", "molecules": ["digermane"], "series": [{"series": "dissociative adsorption, as a guest atom changes (reaction: Ge₂H₆(g) → GeH₃* + GeH₃*; crystal: Si; face: (001)-2×1; cover of the other sites: H; at the two atoms of one dimer (bare Si and bare Si))", "what_changes": "a guest atom", "here": "with one Sb atom just under the site"}, {"series": "dissociative adsorption, as the reaction changes (crystal: Si; face: (001)-2×1; cover of the other sites: H; a guest atom: with one Sb atom just under the site; at the two atoms of one dimer (bare Si and bare Si))", "what_changes": "the reaction", "here": "Ge₂H₆(g) → GeH₃* + GeH₃*"}], "method": {"slab": "The slab has 7 atomic layers, and was built at the bulk's r²SCAN+rVV10 lattice constants. Its lowest two layers are held, as is the underside's ending of H. The top's reconstruction and cover were chosen, and weren't tested against others. For this record DFT relaxed all but the 64 held atoms of the slab's 158 (Si₁₁₁SbH₄₆), in a periodic cell of 15.37 by 15.37 Å at 90° (2.36 nm²) that is 27.5 Å high.", "dft": "Plane-wave PAW DFT in our DFT code, with a cutoff of 510 eV (around which the plane waves fade out), the single k-point (0.25, 0.25), Gaussian smearing of 0.02 eV and a dipole correction. Each gas is one molecule in a box, at the same cutoff. Structures were converged on r²SCAN+rVV10's own forces, to 0.03 eV/Å unless a doubt says otherwise, by our optimiser, in which a learned potential only chooses the next point. Each energy is then a single point with a search for lower electronic states, magnetic ones included. The values in HSE06-D3(BJ), rev-vdW-DF2 and RPBE are such single points on r²SCAN+rVV10's structures, and not those methods' own minima or saddles. RPBE has no dispersion term, so can put a state that dispersion binds, as it does a large adsorbed molecule, far too high.", "search": "Paths were searched with the potential PET-MAD (PET-MAD-S 1.6, learned from r²SCAN without spin), with D3(BJ) added. From 2 choices of reacting atoms it relaxed 106 poses with the bonds half made, tried to climb from 16 of them to saddles, and drove the bonds from 10 other starts, and found 11 paths, repeats included. 2 of the lowest paths were then tried in DFT. The record gives one that runs downhill from the gas if there is one, and otherwise the lowest, preferring those without side reactions. Each saddle has a negative curvature in DFT, and was followed down on both sides. A lower path, or another reaction altogether, may exist. Any barrier between the gas and the path's start wasn't searched for in DFT.", "zero_point_terms": "They are harmonic, from the vibrations of 14 atoms at and around the reacting bonds, with all the others held. Each is for r²SCAN+rVV10's own states, and needn't suit a method whose value is between others.", "warnings": "The optimiser's points go through the program's interface for dynamics, which can warn of a trajectory's energy whenever the search jumps to an unrelated structure. A real change of electronic state at a given structure shows against its single point, and is then listed as a doubt."}, "known_errors": ["This sort of step missed our check against measurements. Against 3 measured activation energies of hydrides' and HCl's sticking on Si(001) and Ge(001), with zero-point terms added and the lowest of our mechanisms for each, r²SCAN+rVV10 was off by 0.33 eV on average (98% of their mean size), and too low in each. On the same structures the error was 0.26 eV (77%) in HSE06-D3(BJ), 0.21 eV (62%) in rev-vdW-DF2, 0.19 eV (57%) in RPBE. An apparent activation energy of sticking is only a rough measure of the saddle's energy from the gas.", "In 94 random steps of this kind, a second search with two to four times the tries found a path more than 0.1 eV lower, or one with no barrier, in 6, where barriers averaged 1.0 eV. Six slower ones hadn't ended, and neither search can find a mechanism that wasn't among its routes.", "On our structures, mostly of non-metals, VASP's single points repeated 133 of r²SCAN+rVV10's barriers to 0.008 eV on average (1% of their mean size), and 159 reaction energies to 0.012 eV (1%). A finer k-mesh moved such values by under 0.01 eV on average (under 1%), and by 0.17 eV at most.", "Energies are electronic ones, extrapolated to no smearing, with no zero-point, thermal or entropy terms and no spin–orbit coupling. They hold for this slab and coverage, and the slab's size wasn't varied for this case."], "reacting_bonds": {"site_and_mechanism": "GeH₃ goes to a surface Si atom and GeH₃ to the other", "bonds_to_form": ["Ge159–Si11", "Ge160–Si12"], "bonds_to_break": ["Ge159–Ge160"]}, "outcome": "One saddle was found on the path.", "values": [{"quantity": "barrier", "definition": "The energy of the saddle less that of the adsorbed complex. The path itself starts 0.06 eV above the latter, and no barrier between those two was calculated.", "eV": {"r²SCAN+rVV10": 0.62, "HSE06-D3(BJ)": 0.7, "rev-vdW-DF2": 0.57, "RPBE": 0.6}, "agreement": "The slab's 3 methods with dispersion span 0.13 eV, or 21% of r²SCAN+rVV10's value.", "zero_point_term_to_add_eV": {"r²SCAN+rVV10": -0.07}}, {"quantity": "saddle's energy from the gas", "definition": "The energy of the saddle less that of the reactants apart. It's negative where the saddle lies below the gas's level.", "eV": {"r²SCAN+rVV10": 0.21, "HSE06-D3(BJ)": 0.06, "rev-vdW-DF2": 0.15, "RPBE": 0.96}, "agreement": "The slab's 3 methods with dispersion agree on the sign, and span 0.15 eV, or 71% of r²SCAN+rVV10's value. RPBE, without dispersion, has the same sign as r²SCAN+rVV10.", "zero_point_term_to_add_eV": {"r²SCAN+rVV10": -0.05}}, {"quantity": "reverse barrier", "definition": "The energy of the saddle less that of the path's end.", "eV": {"r²SCAN+rVV10": 1.91, "HSE06-D3(BJ)": 1.86, "rev-vdW-DF2": 1.78, "RPBE": 1.93}, "agreement": "The slab's 3 methods with dispersion span 0.13 eV, or 7% of r²SCAN+rVV10's value.", "zero_point_term_to_add_eV": {"r²SCAN+rVV10": -0.08}}, {"quantity": "largest rise", "definition": "Each method's own largest rise from one state to a later one, between the reactants and the products, among the states that it calculated. In r²SCAN+rVV10 it's from the adsorbed complex to the saddle.", "eV": {"r²SCAN+rVV10": 0.62, "HSE06-D3(BJ)": 0.7, "rev-vdW-DF2": 0.57, "RPBE": 0.96}, "agreement": "The slab's 3 methods with dispersion span 0.13 eV, or 21% of r²SCAN+rVV10's value.", "zero_point_term_to_add_eV": {"r²SCAN+rVV10": -0.07}}, {"quantity": "adsorption energy", "definition": "The energy of the adsorbed complex less that of the reactants apart. It's negative where the gas binds, before it reacts. Only places near the reacting sites were searched.", "eV": {"r²SCAN+rVV10": -0.41, "HSE06-D3(BJ)": -0.64, "rev-vdW-DF2": -0.42, "RPBE": 0.36}, "agreement": "The slab's 3 methods with dispersion agree on the sign, and span 0.23 eV, or 56% of r²SCAN+rVV10's value. RPBE, without dispersion, has the opposite sign to r²SCAN+rVV10.", "zero_point_term_to_add_eV": {"r²SCAN+rVV10": 0.02}}, {"quantity": "reaction energy", "definition": "The energy of the path's end less that of the reactants apart. It's negative where the step releases energy. The product is the minimum in which this path ends, and may not be the lowest.", "eV": {"r²SCAN+rVV10": -1.7, "HSE06-D3(BJ)": -1.8, "rev-vdW-DF2": -1.63, "RPBE": -0.98}, "agreement": "The slab's 3 methods with dispersion agree on the sign, and span 0.17 eV, or 10% of r²SCAN+rVV10's value. RPBE, without dispersion, has the same sign as r²SCAN+rVV10.", "zero_point_term_to_add_eV": {"r²SCAN+rVV10": 0.03}}], "rate_constants": {"about": "log₁₀ of rates in s⁻¹ over one saddle at one site, by harmonic transition-state theory. Each takes its method's energies, and r²SCAN+rVV10's quantum vibrations of the atoms that the zero-point terms cover, with those under 50 cm⁻¹ raised to that. The spread is that of the methods with dispersion. It isn't the whole error, since tunnelling, other paths, anharmonic motion and the other atoms' entropy are left out. None is given where a barrier is too low for the theory, or from a molecule that the method binds by under 3kT. They haven't been checked against measurements, and aren't rates of growth or etching.", "tables": [{"of": "From the gas over the saddle. It's for a free site and an ideal gas at 1 Torr, and holds while adsorbed molecules mostly desorb again. None is given where they would mostly fill the site.", "rates": [{"celsius": 400, "log10_per_second": {"r²SCAN+rVV10": 0.2, "HSE06-D3(BJ)": 1.4, "rev-vdW-DF2": 0.6, "RPBE": -5.4}, "spread_in_decades": 1.2}, {"celsius": 600, "log10_per_second": {"r²SCAN+rVV10": 0.7, "HSE06-D3(BJ)": 1.6, "rev-vdW-DF2": 1.0, "RPBE": -3.6}, "spread_in_decades": 0.9}, {"celsius": 800, "log10_per_second": {"r²SCAN+rVV10": 1.1, "HSE06-D3(BJ)": 1.8, "rev-vdW-DF2": 1.3, "RPBE": -2.4}, "spread_in_decades": 0.7}, {"celsius": 1000, "log10_per_second": {"r²SCAN+rVV10": 1.3, "HSE06-D3(BJ)": 2.0, "rev-vdW-DF2": 1.6, "RPBE": -1.6}, "spread_in_decades": 0.7}]}, {"of": "From the adsorbed complex over the saddle. The molecule can desorb instead, so this doesn't rank gases by how readily they react.", "rates": [{"celsius": 400, "log10_per_second": {"r²SCAN+rVV10": 8.3, "HSE06-D3(BJ)": 7.8, "rev-vdW-DF2": 8.7, "RPBE": null}, "spread_in_decades": 0.9}, {"celsius": 600, "log10_per_second": {"r²SCAN+rVV10": 9.3, "HSE06-D3(BJ)": 8.9, "rev-vdW-DF2": 9.6, "RPBE": null}, "spread_in_decades": 0.7}, {"celsius": 800, "log10_per_second": {"r²SCAN+rVV10": 10.0, "HSE06-D3(BJ)": 9.6, "rev-vdW-DF2": 10.2, "RPBE": null}, "spread_in_decades": 0.6}, {"celsius": 1000, "log10_per_second": {"r²SCAN+rVV10": 10.4, "HSE06-D3(BJ)": 10.1, "rev-vdW-DF2": 10.6, "RPBE": null}, "spread_in_decades": 0.5}]}, {"of": "Backwards from the path's end over the saddle.", "rates": [{"celsius": 400, "log10_per_second": {"r²SCAN+rVV10": -1.5, "HSE06-D3(BJ)": -1.1, "rev-vdW-DF2": -0.5, "RPBE": -1.7}, "spread_in_decades": 1.0}, {"celsius": 600, "log10_per_second": {"r²SCAN+rVV10": 1.7, "HSE06-D3(BJ)": 2.0, "rev-vdW-DF2": 2.5, "RPBE": 1.6}, "spread_in_decades": 0.8}, {"celsius": 800, "log10_per_second": {"r²SCAN+rVV10": 3.7, "HSE06-D3(BJ)": 3.9, "rev-vdW-DF2": 4.3, "RPBE": 3.6}, "spread_in_decades": 0.6}, {"celsius": 1000, "log10_per_second": {"r²SCAN+rVV10": 5.1, "HSE06-D3(BJ)": 5.3, "rev-vdW-DF2": 5.6, "RPBE": 5.0}, "spread_in_decades": 0.5}]}]}, "states": {"about": "All of these are r²SCAN+rVV10's, unless a key names another method. An atom's number is its place in the cell, and a bonded neighbour is any atom within about 1.3 times the sum of the covalent radii, which at a saddle can be a mere contact. Energies count from the surface before the step, with any arriving gas far away. An imaginary wavenumber is from DFT's curvature along a direction that the optimiser's model gave, so its size is a lower limit. Stiff vibrations are the harmonic ones above 1300 cm⁻¹, of the atoms around the reacting bonds alone. Bader's charges are left out where their basins were doubtful, and on a slab with covalent bonds between like atoms, where their signs can mislead. Löwdin's are on another scale, and are too positive by the electrons that their orbitals miss, as their mean shows. Atoms' moments are Hirshfeld's. A slab's gap and edges are those of the whole thin slab at its k-points, surface states and underside included, so they aren't the material's own. Those points omit Γ, so they can overstate even the slab's gap, and serve only to compare states. Where a molecule has no bound empty level, its LUMO is a state of its box. The dipole is the whole cell's, and is positive where its positive end is on top.", "in_order": [{"state": "the surface before the step", "is": "a minimum", "bonded_neighbours_Å": {"Si11": "Si27 2.41, Si12 2.44, Sb23 2.62", "Si12": "Si28 2.34, Si24 2.36, Si11 2.44"}, "loewdin_charges_e": {"Si11": -0.17, "Si12": 0.02, "mean of all atoms": 0.04}, "moments_muB": {"cell": 1.0, "Si12": 0.58}, "gap_eV": {"r²SCAN+rVV10": 1.12, "HSE06-D3(BJ)": 1.43}, "band_edges_from_the_vacuum_eV": {"r²SCAN+rVV10": {"highest_filled": -4.86, "lowest_empty": -3.74}, "HSE06-D3(BJ)": {"highest_filled": -5.0, "lowest_empty": -3.58}}, "dipole_e_Å": 0.05}, {"state": "the arriving gas", "is": "a molecule of Ge₂H₆", "lengths_Å": {"Ge159–Ge160": 2.4}, "stiff_vibrations_per_cm": [2136, 2141, 2145, 2146, 2155, 2156], "bonded_neighbours_Å": {"Ge159": "H166 1.52, H165 1.52, H164 1.52, Ge160 2.40", "Ge160": "H162 1.52, H163 1.52, H161 1.52, Ge159 2.40"}, "loewdin_charges_e": {"Ge159": 0.28, "Ge160": 0.28, "mean of all atoms": 0.04}, "homo_lumo_gap_eV": {"r²SCAN+rVV10": 6.99, "HSE06-D3(BJ)": 7.16}}, {"state": "the adsorbed complex", "is": "a minimum off the path, the lowest that was found with the gas whole, which may lie at another site", "energy_eV": -0.41, "lengths_Å": {"Ge159–Ge160": 2.41, "Ge159–Si12": 3.74, "Ge160–Si12": 3.81}, "stiff_vibrations_per_cm": [2103, 2111, 2115, 2123, 2136, 2144], "bonded_neighbours_Å": {"Si12": "Si28 2.34, Si24 2.36, Si11 2.43", "Ge159": "H166 1.52, H165 1.53, H164 1.53, Ge160 2.41", "Ge160": "H162 1.53, H161 1.53, H163 1.53, Ge159 2.41"}, "loewdin_charges_e": {"Si12": 0.02, "Ge159": 0.25, "Ge160": 0.25, "mean of all atoms": 0.04}, "moments_muB": {"cell": 1.0, "Si12": 0.52}, "gap_eV": {"r²SCAN+rVV10": 1.1, "HSE06-D3(BJ)": 1.41}, "dipole_e_Å": 0.07}, {"state": "the path's start", "is": "a minimum", "energy_eV": -0.35, "lengths_Å": {"Ge159–Si11": 4.17, "Ge160–Si12": 3.65, "Ge159–Ge160": 2.41}}, {"state": "the saddle", "is": "a saddle", "energy_eV": 0.21, "lengths_Å": {"Ge159–Si11": 3.75, "Ge160–Si12": 2.59, "Ge159–Ge160": 2.55}, "angles_deg": {"Ge160–Ge159–Si11": 87, "Ge159–Ge160–Si12": 84}, "imaginary_wavenumber_per_cm": 104, "stiff_vibrations_per_cm": [1718, 2032, 2065, 2073, 2116, 2142], "bonded_neighbours_Å": {"Si11": "Si27 2.41, Si12 2.45, Sb23 2.62", "Si12": "Si28 2.35, Si24 2.37, Si11 2.45, Ge160 2.59", "Ge159": "H165 1.52, H166 1.53, H164 1.53, Ge160 2.55", "Ge160": "H162 1.54, H161 1.54, H163 1.59, Ge159 2.55, Si12 2.59"}, "loewdin_charges_e": {"Si11": -0.19, "Si12": 0.07, "Ge159": 0.29, "Ge160": 0.18, "mean of all atoms": 0.04}, "moments_muB": {"cell": 1.0, "Ge159": 0.26, "Si12": 0.22, "H163": 0.11}, "gap_eV": {"r²SCAN+rVV10": 0.73, "HSE06-D3(BJ)": 1.05}, "dipole_e_Å": 0.06}, {"state": "the path's end", "is": "a minimum", "energy_eV": -1.7, "lengths_Å": {"Ge159–Si11": 2.37, "Ge160–Si12": 2.38, "Ge159–Ge160": 4.34}, "stiff_vibrations_per_cm": [2113, 2117, 2126, 2131, 2133, 2138], "bonded_neighbours_Å": {"Si11": "Si27 2.34, Si12 2.36, Ge159 2.37, Sb23 2.63", "Si12": "Si28 2.34, Si11 2.36, Si24 2.37, Ge160 2.38", "Ge159": "H165 1.53, H164 1.53, H166 1.53, Si11 2.37", "Ge160": "H161 1.53, H163 1.53, H162 1.53, Si12 2.38"}, "loewdin_charges_e": {"Si11": 0.02, "Si12": 0.04, "Ge159": 0.25, "Ge160": 0.24, "mean of all atoms": 0.04}, "moments_muB": {"cell": 1.0, "Si11": 0.12, "Si38": 0.12, "Sb23": 0.11}, "gap_eV": {"r²SCAN+rVV10": 0.28, "HSE06-D3(BJ)": 0.44}, "dipole_e_Å": 0.25}]}, "structures": {"about": "Positions in Å of the reacting groups and the atoms that hold them, with the vacuum along +z. The slab is periodic in its plane, so two bonded atoms may be printed a cell apart. The minima and saddles are r²SCAN+rVV10's.", "the path's start": "Si11 8.32 7.90 15.50; Si12 10.68 7.74 14.93; Sb23 7.76 5.89 13.93; Si24 11.43 5.80 13.82; Si27 7.84 9.55 13.82; Si28 11.43 9.62 13.77; Ge159 10.81 6.29 18.44; Ge160 13.00 6.78 17.58; H161 14.06 6.50 18.65; H162 13.34 5.93 16.36; H163 13.11 8.25 17.18; H164 10.91 5.25 19.56; H165 10.17 7.55 19.00; H166 9.89 5.73 17.36", "the saddle": "Si11 8.32 7.90 15.50; Si12 10.71 7.74 14.97; Sb23 7.76 5.89 13.93; Si24 11.41 5.80 13.80; Si27 7.84 9.55 13.82; Si28 11.42 9.61 13.75; Ge159 10.56 6.64 18.23; Ge160 12.52 7.47 16.81; H161 13.01 8.35 17.97; H162 13.29 6.13 16.80; H163 13.28 8.22 15.63; H164 11.22 5.93 19.42; H165 9.75 7.84 18.70; H166 9.66 5.66 17.48", "the path's end": "Si11 8.63 7.96 15.21; Si12 10.97 7.75 15.03; Sb23 7.66 5.79 14.08; Si24 11.44 5.77 13.82; Si27 7.85 9.64 13.79; Si28 11.47 9.63 13.75; Ge159 7.73 8.01 17.41; Ge160 12.06 7.75 17.15; H161 11.05 7.80 18.29; H162 12.90 6.49 17.31; H163 12.99 8.96 17.27; H164 7.98 6.68 18.12; H165 8.35 9.13 18.24; H166 6.22 8.24 17.32"}, "run_times": ["relaxations with the learned potential PET-MAD and D3(BJ) (158 atoms): 122 s on 8 vCPUs (Intel Xeon).", "search for the step's paths with the learned potential PET-MAD and D3(BJ) (166 atoms): 2,335 s on 16 vCPUs (AMD EPYC).", "r²SCAN+rVV10 relaxation in our DFT code, with the learned potential PET-MAD choosing the steps, 4 runs (158 to 166 atoms): 490 to 869 s each on 16 vCPUs (AMD EPYC).", "r²SCAN+rVV10 single point in our DFT code, with a search for lower electronic states, 7 runs (158 to 166 atoms): 138 to 660 s each on 16 vCPUs (AMD EPYC, Intel Xeon).", "r²SCAN+rVV10 relaxation of a molecule in our DFT code, with the learned potential PET-MAD choosing the steps (8 atoms): 21 s on 8 vCPUs (AMD EPYC).", "r²SCAN+rVV10 single point of a molecule in our DFT code, with a search for lower electronic states (8 atoms): 20 s on 8 vCPUs (AMD EPYC).", "r²SCAN+rVV10 search for saddles and their ends in our DFT code, with the learned potential PET-MAD choosing the steps (166 atoms): 31,590 s on 16 vCPUs (AMD EPYC).", "rev-vdW-DF2 single point of a molecule in our DFT code, with a search for lower electronic states (8 atoms): 14 s on 8 vCPUs (AMD EPYC).", "RPBE single point of a molecule in our DFT code, with a search for lower electronic states (8 atoms): 6 s on 8 vCPUs (AMD EPYC).", "HSE06-D3(BJ) single point of a molecule in our DFT code, with a search for lower electronic states (8 atoms): 18 s on 8 vCPUs (AMD EPYC).", "rev-vdW-DF2 single point in our DFT code, with a search for lower electronic states (158 atoms): 156 s on 16 vCPUs (AMD EPYC).", "RPBE single point in our DFT code, with a search for lower electronic states (158 atoms): 115 s on 16 vCPUs (AMD EPYC).", "HSE06-D3(BJ) single point in our DFT code, with a search for lower electronic states (158 atoms): 27 s on one H200.", "rev-vdW-DF2 single points on 3 structures in our DFT code, with a search for lower electronic states (166 atoms): 943 s on 16 vCPUs (AMD EPYC).", "RPBE single points on 3 structures in our DFT code, with a search for lower electronic states (166 atoms): 643 s on 16 vCPUs (AMD EPYC).", "HSE06-D3(BJ) single points on 3 structures in our DFT code, with a search for lower electronic states (166 atoms): 62 s on one H200.", "r²SCAN+rVV10 force constants by finite differences in our DFT code, 4 runs (158 to 166 atoms): 2,072 to 4,162 s each on 16 vCPUs (AMD EPYC, Intel Xeon).", "r²SCAN+rVV10 force constants by finite differences in our DFT code (8 atoms): 106 s on 8 vCPUs (AMD EPYC)."]}